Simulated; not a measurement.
{"formula": "TlAgMnCl5", "space_group": "P-1", "property": "magnetic ground state among collinear orders", "method": {"name": "r²SCAN+U+rVV10 (U = 1.7 eV on Mn)", "program": "dft", "known_error": "On oxides and halides with a U in our tests, it told rightly whether a magnet has a net moment or is an antiferromagnet in 158 of 184, missed measured ordered moments by 0.3 μB on average, and gave an order to 10 of 11 that really have none. Its competing phases and elements may have used any of our builds. Put on one zero, their energies agreed within 0.13 meV per atom in nine of ten, but about one magnetic run in fifty ended in another state."}, "notes": ["The moments are spins alone, and a site's is that within a sphere whose radius is about 0.4 of its atom's shortest bond.", "A label such as Ag1 counts that element's sites, in the structure's order.", "The values with spin–orbit coupling rest on a further run, with no atom moved and the spins started along c. All the others leave it out.", "In our tests on five chlorides and bromides, the gap in r²SCAN with a U was up to 1.5 eV too narrow."], "caution": "Some of these results are doubtful; see the notes after them.", "values": {"magnetic_order": "antiferromagnetic", "kind_of_order_is_decided_in_this_method": false, "net_moment_μB_per_formula_unit": 0.0, "site_moments_μB": {"Ag1": [0.26, -0.26], "Ag2": [0.27, -0.27], "Mn": [4.34, -4.34], "Cl5": [0.09, -0.09], "Cl1": [0.07, -0.07], "Cl3": [0.06, -0.06], "Cl2": [0.11, -0.11]}, "with_spin_orbit": {"sizes_of_spin_moments_μB": {"Ag": 0.27, "Mn": 4.34}}, "without_it_on_the_same_k_points": {"sizes_of_spin_moments_μB": {"Ag": 0.27, "Mn": 4.34}}}, "structure": {"cell": {"a": 6.976, "b": 7.419, "c": 9.111, "alpha": 101.29, "beta": 103.22, "gamma": 115.1}, "sites": [["Tl", "2i", 0.2148, 0.5854, 0.8186], ["Ag", "1a", 0, 0, 0], ["Ag", "1h", 0.5, 0.5, 0.5], ["Mn", "2i", 0.4888, 0.1552, 0.678], ["Cl", "2i", 0.1696, 0.8226, 0.1464], ["Cl", "2i", 0.1871, 0.2009, 0.5105], ["Cl", "2i", 0.3069, 0.0877, 0.8773], ["Cl", "2i", 0.3086, 0.7754, 0.5265], ["Cl", "2i", 0.3133, 0.4423, 0.2071]], "relaxed_in": "r²SCAN+U+rVV10 (U = 1.7 eV on Mn)", "starting_structure": "a calculated one from the Alexandria database"}, "ground_state": {"method": "r²SCAN+U+rVV10", "program": "dft", "energy_above_hull_meV_per_atom": 49}, "notes_on_the_results": {"notes": ["By their coarse meshes of k-points, the list's energies can be several meV off.", "The crystal's relaxation began in space group C2/c with 16 atoms in the primitive cell, and didn't keep that symmetry.", "The magnetic order is undecided, since a start with parallel spins from this structure ends lower. The values are for the lowest order that the search found. Spins are opposed in all of the Mn–Mn pairs at 3.67 Å. The spins form (011) layers 1.5 to 2.9 Å apart, two up and two down. The pairs that Cl bridges at over 140° are Ag–Cl–Mn at 4.76 Å (148°) and 4.91 Å (159°), all opposed; and Ag–Cl–Mn at 5.45 Å (163°), all parallel.", "This is the lowest state, but for one that is told of below, found from 22 collinear starts. The list's distances and energies, per Mn, are from rougher runs with fewer k-points, on one structure from earlier in the search, far from the final one. With the two compared states relaxed and with the full k-points, this state lies 293 meV per Mn below parallel spins. The list leaves out further states, from +54 up.", "This order ends lower than in the list, after a relaxation that strains the crystal by up to 4.2% and shifts atoms by up to 1.20 Å.", "A start with parallel spins that is relaxed from this order's structure ends 0.3 meV per Mn below it, whether or not its spins stayed parallel, which leaves the order in doubt. So the larger difference holds a change of structure, and isn't only a coupling of the spins.", "The electrons with a U may settle in several states, and this is the lowest that a search found in this cell.", "The ground state's band edges weren't searched for again with spin–orbit coupling, so its gap with that may be too wide."]}}